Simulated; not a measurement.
{"what": "The least recoil energy that knocks AlF off a surface, as in sputtering and in the ion step of plasma atomic layer etching", "surface": "bare α-Al₂O₃(0001), then modified (O replaced by 2 F: 14 in the cell, or 10.2 per nm²)", "kick": "It's given to the group AlF, led by its Al, along the outward normal. All its atoms get the same velocity, whereas a real collision usually hits one. Of a recoil of the Al alone, only 59% would be the motion of the group as a whole, so its threshold could be quite different.", "series": "Other records change the material, its ending, the modifier, its coverage, the kicked atoms or the angle.", "method": "Born–Oppenheimer molecular dynamics in plane-wave PAW DFT, with r²SCAN in VASP, a cutoff of 400 eV and no dipole correction. It has Γ alone, Gaussian smearing of 0.08 eV, whose free energy it follows, and the PAW files Al, F and O.", "search": "The kicked atoms are given one common velocity, and the rest start still, at 0 K. Velocity Verlet moves them on VASP's forces, with no thermostat and a time step that keeps each move under about 0.1 Å. As bonds stretch, the electrons are solved again from spin-polarised starts, and a lower state is taken. A trial near the threshold then goes back to about where that state became the lower. The energy that it still gains is added to the outward motion of the kicked atoms and their ligands. A trial ends once the leading atom has turned back, or has come clear, with whatever it carries, by 2.5 Å more than the covalent radii's sum and at least 4 Å, or by 0.8 Å less once it's over the whole slab and pulled by under 0.2 eV/Å. One that does neither in 1.6 ps or 700 steps, or that nears the slab's next image, counts as not leaving. One that is clear counts as leaving if it has energy to spare. That is its kinetic energy along the normal, less the binding that remains and the numerical drift of the total energy, of which a hot molecule, or one with atoms that weren't kicked, is charged only its rise's share. The binding comes from the slab and the fragment calculated apart, each neutral and as it stands. Kicks are tried until one that takes it off and one that doesn't lie within 6%. That assumes that a stronger kick never does less, which can fail where the atom runs into others or can take them with it. Where that seemed likely, a weaker kick was tried too.", "limits": "This is one site and one direction, and counts only the first flight. What leaves is taken to be neutral, and the electrons stay in their lowest state that was found. Their total spin is free to change, which a real flight may be too quick for, and would then cost more. There are no vibrations, which would spread the threshold, and no spin–orbit coupling, which would lower it for a heavy open-shell atom. It isn't the ion energy at which sputtering begins, since an ion passes on only part of its energy, and that has to be turned outwards.", "check_against_measurements": "Three thresholds in r²SCAN were checked against electron-beam damage. A threshold's largest part is the energy to free an atom, which was checked by 24 elements' cohesive energies, without zero-point or spin–orbit terms. In r²SCAN those are a mean of 0.36 eV (6%) off, and the differences between elements 0.51 eV (25%), of which 94% have the right sign. The three thresholds meet the marks that were set beforehand, and those differences miss theirs, of 20%. Neither check has a surface of this sort, so it's unchecked.", "slab": "Al₅₆F₂₈O₇₀, over 137 Å². The slab was cut from the bulk crystal, with 4 Al–O₃–Al layers, of which the lowest is held. Its back is bare and relaxed. The modified layer is the lowest, in r²SCAN+rVV10 in our DFT code, of those that learned potentials proposed after 45,168 trial structures. A plasma leaves a layer that is less ordered, and often thicker. Its lattice is r²SCAN+rVV10's, from our DFT code. Its free atoms were relaxed in r²SCAN in VASP, to a largest force of 0.03 eV/Å.", "threshold_in_r²SCAN": {"eV": 17.0, "between_eV": [16.54, 17.45], "found": "where the spare energy vanishes, by interpolation", "the_Al_leaves_just_above_it_as": "AlF", "ratio_to_the_frozen_removal_energy": 1.26}, "the_kicked_atoms": {"about": "In r²SCAN, before the kick. Bonds are judged by distance, up to 1.25 times the covalent radii's sum, but none is counted between a compound's cations, and only one for an H on a non-metal. Bader's charges scatter by about 0.1 e between like atoms.", "kicked_mass_Da": 46.0, "depth_of_the_Al_under_the_highest_atom_Å": 1.64, "bonds_to_the_rest_Å": {"Al–F": [1.77, 1.8, 1.82, 1.84]}, "bonds_within_the_group_Å": {"Al–F": [1.64]}, "Bader_charges_e": {"the_kicked_Al": 2.54, "the_whole_group": 1.71, "mean_of_the_atoms_that_hold_it": {"F": -0.85}}, "the_slab's_gap_on_these_k_points_eV": 5.37}, "frozen_removal_energy": {"about": "The energy to take the kicked atoms far away with every atom frozen, theirs and the slab's, as single points on the r²SCAN structure. The slab and the free atoms are each neutral, and each the lowest that a few starting spins led to. The other methods start from r²SCAN's electronic states, and only rVV10 has long-range dispersion. Nothing relaxes, so it's more than a desorption energy.", "eV": {"r²SCAN": 13.51, "r²SCAN+rVV10": 13.65, "PBEsol": 12.59, "RPBE": 11.43, "HSE06": 13.83}, "the_methods": "agree that it costs energy", "spread_eV": 2.4, "spread_%_of_r²SCAN's": 17.8, "moments_in_r²SCAN_μB": {"free AlF": 0, "the slab that is left": 2.0}}, "trials_in_r²SCAN": [{"kick_eV": 16.54, "outcome": "AlF comes clear, but would fall back", "after_fs": 225, "steps_calculated": 93, "highest_rise_of_the_group's_centre_Å": 4.92, "kinetic_energy_along_the_normal_eV": 0.05, "binding_that_remains_eV": 0.66, "spare_eV": -0.5, "gained_by_changes_of_spin_state_eV": 0.02, "drift_of_the_total_energy_%_of_the_kick": -1.2}, {"kick_eV": 17.45, "outcome": "AlF leaves", "after_fs": 119, "steps_calculated": 62, "highest_rise_of_the_group's_centre_Å": 4.75, "kinetic_energy_along_the_normal_eV": 1.29, "binding_that_remains_eV": 0.75, "spare_eV": 0.54, "gained_by_changes_of_spin_state_eV": 0.03, "drift_of_the_total_energy_%_of_the_kick": 0.0}, {"kick_eV": 19.21, "outcome": "AlF leaves", "after_fs": 77, "steps_calculated": 52, "highest_rise_of_the_group's_centre_Å": 4.24, "kinetic_energy_along_the_normal_eV": 3.78, "binding_that_remains_eV": 0.88, "spare_eV": 2.84, "gained_by_changes_of_spin_state_eV": 0.04, "drift_of_the_total_energy_%_of_the_kick": 0.3}], "the_slowest_flight_that_left": {"about": "In r²SCAN, after the kick of 17.45 eV. The rise, the kinetic energy and the pull are along the normal, for the centre of mass of the kicked atoms with any ligands that hung on them, less any that have broken away. Their moment is that within the PAW spheres, which hold only part of it.", "columns": ["fs", "rise_Å", "kinetic_energy_eV", "the_cell's_potential_energy_eV", "pull_back_eV_per_Å", "moment_μB"], "rows": [[6.34, 0.53, 15.74, 1.7, 5.93, 0.0], [12.94, 1.04, 12.05, 5.07, 8.16, 0.0], [20.38, 1.52, 8.16, 8.43, 7.72, 0.0], [30.1, 2.02, 4.98, 10.96, 4.11, 0.26], [41.45, 2.5, 3.72, 11.39, 2.12, 0.38], [56.32, 3.04, 2.72, 12.8, 1.61, 0.37], [71.94, 3.53, 2.02, 14.15, 1.21, 0.33], [91.26, 4.06, 1.58, 14.53, 0.53, 0.22], [110.46, 4.54, 1.37, 14.47, 0.46, 0.2]], "hardest_pull_eV_per_Å": 8.23, "at_a_rise_of_Å": 1.2, "as_AlF_comes_clear": {"angle_from_the_normal_deg": 6, "kinetic_energy_of_its_sideways_motion_eV": 0.01, "kinetic_energy_of_its_rotation_and_vibration_eV": 0.09, "kinetic_energy_of_the_slab_eV": 1.6, "largest_move_of_an_atom_of_the_slab_Å": 1.37}}, "tests_of_the_method": {"The frozen removal energy in r²SCAN on a shifted 2×2 mesh": {"eV": 13.51, "difference_eV": 0.0, "difference_%": 0.0}}, "structure": {"about": "In Å, with atoms counted from 0.", "cell": [[12.576, 0.0, 0.0], [-6.288, 10.891, 0.0], [0.0, 0.0, 25.1]], "symbols": ["Al", "Al", "Al", "Al", "Al", "Al", "Al", "O", "O", "O", "O", "O", "O", "O", "O", "O", "O", "O", "O", "O", "O", "O", "O", "O", "O", "O", "O", "O", "Al", "Al", "Al", "Al", "Al", "Al", "Al", "Al", "Al", "Al", "Al", "Al", "Al", "Al", "O", "O", "O", "O", "O", "O", "O", "O", "O", "O", "O", "O", "O", "O", "O", "O", "O", "O", "O", "O", "O", "Al", "Al", "Al", "Al", "Al", "Al", "Al", "Al", "Al", "Al", "Al", "Al", "Al", "Al", "O", "O", "O", "O", "O", "O", "O", "O", "O", "O", "O", "O", "O", "O", "O", "O", "O", "O", "O", "O", "O", "Al", "Al", "Al", "Al", "Al", "Al", "Al", "Al", "Al", "Al", "Al", "Al", "Al", "Al", "O", "O", "O", "Al", "Al", "Al", "Al", "Al", "O", "F", "O", "F", "F", "F", "F", "F", "O", "F", "O", "F", "F", "F", "F", "F", "F", "F", "F", "F", "F", "F", "F", "F", "F", "F", "F", "F", "Al", "Al", "F", "F", "F", "F"], "positions": [[0.001, 0.0, 2.0], [-0.897, 4.668, 2.0], [-1.796, 9.335, 2.0], [3.594, 3.112, 2.0], [2.696, 7.78, 2.0], [8.085, 1.556, 2.0], [7.187, 6.224, 2.0], [-3.37, 9.925, 2.137], [2.019, 3.702, 2.137], [1.121, 8.369, 2.137], [6.511, 2.146, 2.137], [5.612, 6.814, 2.137], [11.002, 0.59, 2.137], [-2.472, 5.258, 2.137], [3.871, 1.453, 2.137], [2.972, 6.121, 2.137], [2.074, 10.788, 2.137], [7.464, 4.565, 2.137], [6.565, 9.233, 2.137], [-0.621, 3.009, 2.137], [-1.519, 7.677, 2.137], [1.299, 1.069, 2.137], [0.401, 5.737, 2.137], [-0.498, 10.404, 2.137], [4.892, 4.181, 2.137], [3.994, 8.848, 2.137], [9.383, 2.625, 2.137], [-4.091, 7.293, 2.137], [0.899, 2.594, 3.002], [0.001, 7.261, 3.002], [5.39, 1.038, 3.002], [4.492, 5.705, 3.002], [3.594, 10.373, 3.002], [8.984, 4.149, 3.002], [-4.49, 8.817, 3.002], [2.696, 0.518, 3.273], [1.8, 5.188, 3.273], [0.9, 9.85, 3.268], [6.286, 3.638, 3.269], [5.391, 8.294, 3.275], [10.784, 2.074, 3.261], [-2.699, 6.742, 3.271], [0.618, 4.04, 4.272], [-0.284, 8.713, 4.286], [5.112, 2.486, 4.29], [4.207, 7.158, 4.283], [9.598, 0.935, 4.271], [8.69, 5.604, 4.279], [-4.766, 10.269, 4.284], [-0.204, 1.618, 4.27], [-1.116, 6.292, 4.275], [4.283, 0.061, 4.29], [3.374, 4.735, 4.275], [2.475, 9.401, 4.286], [7.861, 3.177, 4.269], [6.974, 7.848, 4.284], [2.305, 2.113, 4.284], [1.396, 6.782, 4.281], [6.788, 0.557, 4.291], [5.886, 5.229, 4.278], [4.996, 9.893, 4.278], [10.379, 3.666, 4.269], [-3.091, 8.332, 4.283], [0.016, 0.0, 5.146], [-0.894, 4.668, 5.125], [-1.802, 9.319, 5.142], [3.594, 3.127, 5.146], [2.7, 7.766, 5.17], [8.085, 1.567, 5.124], [7.167, 6.232, 5.173], [0.919, 2.592, 5.608], [-0.01, 7.232, 5.614], [5.388, 1.041, 5.618], [4.495, 5.729, 5.634], [3.624, 10.354, 5.588], [8.968, 4.181, 5.588], [-4.5, 8.804, 5.631], [-0.623, 3.207, 6.432], [-1.5, 7.891, 6.498], [3.88, 1.66, 6.477], [2.962, 6.332, 6.476], [8.387, 0.142, 6.444], [7.45, 4.767, 6.438], [6.565, 9.453, 6.477], [1.106, 0.973, 6.49], [0.208, 5.602, 6.45], [-0.659, 10.291, 6.492], [4.689, 4.077, 6.458], [3.771, 8.742, 6.466], [9.163, 2.529, 6.429], [8.31, 7.186, 6.489], [-3.179, 9.807, 6.476], [2.204, 3.589, 6.48], [1.296, 8.233, 6.47], [6.705, 2.025, 6.512], [5.809, 6.715, 6.48], [11.202, 0.513, 6.418], [-2.275, 5.132, 6.433], [2.694, 0.514, 7.393], [1.782, 5.214, 7.409], [0.981, 9.839, 7.205], [6.269, 3.656, 7.338], [5.344, 8.323, 7.461], [10.734, 2.093, 7.219], [-2.717, 6.687, 7.438], [-0.016, -0.031, 7.721], [-0.934, 4.613, 7.676], [-1.805, 9.321, 7.705], [3.598, 3.102, 7.712], [2.686, 7.756, 7.795], [8.138, 1.561, 7.718], [7.234, 6.227, 7.768], [1.603, 6.598, 8.659], [-2.018, 3.502, 8.604], [9.682, 1.148, 8.597], [-1.849, 2.189, 9.865], [1.385, 6.523, 10.377], [7.227, -1.069, 10.017], [3.701, 10.364, 9.514], [-8.079, 7.383, 10.334], [2.216, 9.389, 8.633], [7.022, 0.418, 8.587], [4.226, 7.41, 8.633], [-0.451, 1.565, 8.584], [-1.294, 6.134, 8.498], [1.515, -0.292, 8.554], [2.28, 10.762, 10.651], [3.099, 4.543, 8.57], [5.114, 9.843, 8.559], [-2.241, 5.086, 10.814], [-3.822, 5.744, 8.566], [7.686, 3.081, 8.557], [0.584, 4.273, 8.517], [-1.642, 0.635, 10.65], [-9.495, 6.526, 10.965], [2.59, 1.94, 8.558], [-6.769, 6.921, 11.183], [6.741, 7.728, 8.559], [-2.768, 8.158, 8.582], [5.142, 2.803, 8.522], [-0.318, 6.522, 10.945], [7.599, -2.63, 10.797], [1.172, 4.854, 11.03], [-6.458, 5.061, 8.501], [-0.223, 9.066, 8.622], [4.013, 9.007, 10.747], [5.923, -0.566, 10.894], [4.016, -0.105, 8.54], [-0.618, 4.81, 11.475], [8.951, 4.492, 9.816], [7.624, 4.731, 10.776], [-0.664, 4.768, 13.114], [9.299, 2.849, 10.638], [-0.692, 3.111, 10.894]], "held_atoms": [0, 1, 2, 3, 4, 5, 6, 7, 8, 9, 10, 11, 12, 13, 14, 15, 16, 17, 18, 19, 20, 21, 22, 23, 24, 25, 26, 27, 28, 29, 30, 31, 32, 33, 34], "kicked_atoms": [148, 151], "direction_of_the_kick": [0, 0, 1], "moves_of_over_0.2_Å_by_the_end_of_the_trial_at_17.45_eV": {"Al 103": [0.02, -0.05, 0.25], "Al 106": [0.03, -0.03, 0.25], "O 112": [0.04, -0.1, 0.17], "O 113": [0.18, -0.03, 0.38], "Al 115": [0.1, 0.18, 0.6], "Al 116": [-0.01, -0.01, 1.17], "F 129": [-0.27, 0.3, 0.53], "F 134": [0.01, 0.13, 0.16], "F 140": [0.2, 0.24, 1.33], "F 142": [0.45, 0.06, 0.98], "Al 148": [0.09, 0.18, 4.7], "Al 149": [-0.01, 0.2, 0.32], "F 150": [-0.23, 0.09, -0.08], "F 151": [0.14, 0.15, 4.81], "F 152": [-0.04, 0.14, 0.28], "F 153": [0.04, -0.52, 0.9]}}, "run_times": ["r²SCAN relaxation in VASP (154 atoms): 872 s on 32 vCPUs (AMD EPYC).", "single point in VASP (r²SCAN), 7 runs (152 to 154 atoms): 128 to 4,966 s each on 32 vCPUs (AMD EPYC, Intel Xeon).", "single points of a free atom or molecule in VASP, in several spin states (r²SCAN), 4 runs (2 atoms): 32 to 47 s each on 16 vCPUs (AMD EPYC, Intel Xeon).", "a leg of a r²SCAN trajectory in VASP, 17 runs (154 atoms): 2,550 to 10,443 s each on 32 vCPUs (AMD EPYC, Intel Xeon).", "single points in VASP (r²SCAN, r²SCAN+rVV10, PBEsol, RPBE), 2 runs (152 to 154 atoms): 185 to 2,351 s each on 32 vCPUs (AMD EPYC, Intel Xeon).", "single points of a free atom or molecule in VASP, in several spin states (r²SCAN, r²SCAN+rVV10, PBEsol, RPBE) (2 atoms): 64 s on 16 vCPUs (Intel Xeon).", "r²SCAN single point in VASP, with Bader's charges by critic2 (154 atoms): 168 s on 32 vCPUs (AMD EPYC).", "single points in VASP (r²SCAN, HSE06), 2 runs (152 to 154 atoms): 903 to 3,179 s each on 32 vCPUs (Intel Xeon).", "single points of a free atom or molecule in VASP, in several spin states (r²SCAN, HSE06) (2 atoms): 40 s on 16 vCPUs (AMD EPYC)."]}